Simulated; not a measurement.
{"formula": "ZrCuAu2", "space_group": "Pmmn", "property": "Bader charges", "method": {"name": "r²SCAN, with Bader's analysis of the density", "program": "our DFT code", "known_error": "In our tests on over 100 crystals, our DFT code's and VASP's mean charges of an element differed by 0.01 e in the median, and by about 0.3 e at most, in perchlorates, where our DFT code's match a calculation with all the electrons."}, "notes": ["A Bader charge is not an oxidation state: in a salt it's usually smaller, and in an alloy it also counts how the atoms share the space.", "Our own script averages the atoms' charges, and gives any maximum of the density on a bond between two like atoms of a non-metal or metalloid to those atoms.", "Electrons between the atoms, as in an electride, count as an atom's unless the density has a maximum there.", "The values leave out spin–orbit coupling."], "structure": {"origin_choice": 2, "cell": {"a": 4.728, "b": 6.088, "c": 4.744}, "sites": [["Zr", "2a", 0.25, 0.25, 0.1636], ["Cu", "2b", 0.25, 0.75, 0.1809], ["Au", "4e", 0.25, 0.5089, 0.6772]], "relaxed_in": "r²SCAN", "starting_structure": "a calculated one from the Alexandria database"}, "values": {"mean_charges_e": {"Zr": 1.83, "Cu": 0.01, "Au": -0.92}, "mean_basin_volumes_Å3": {"Zr": 12.9, "Cu": 13.3, "Au": 21.1}}, "ground_state": {"method": "r²SCAN", "program": "our DFT code", "energy_above_hull_meV_per_atom": 46, "magnetic_order": "none"}, "run_times": {"this_property": ["Our DFT code, r²SCAN single point with Bader charges (8 atoms, 640 k-points): 35 s on 4 vCPUs (AMD EPYC)."]}}